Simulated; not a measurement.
{"formula": "Ti4Ir3Pd", "space_group": "Pmma", "property": "orbital make-up of the electronic states", "method": {"name": "r²SCAN, with Löwdin's projections of the states", "program": "our DFT code", "known_error": "In our tests on 61 crystals, our DFT code and VASP agreed within 0.05 eV on a centre and 1 point on a share nine times in ten, but another choice of orbitals often changes a share by 10 to 60% of itself, and typically moves a centre by 0.1 eV, or by 0.3 for an early metal's d and 0.7 for a metal's p."}, "notes": ["Our DFT code projects the states on free atoms' orbitals, made orthogonal by Löwdin's method, and our own script averages over energy, so counts and shares are approximate.", "A shell's centre is the mean energy of the middle 80% of its filled states, over all its element's atoms, and its marks are the means around their 10% and 90% points. Its count includes its share of the bonds, so a formally empty shell has one too.", "Energies are from the Fermi level, and states are counted down to −12 eV, or −17 for Ti 3d. A shell may have gaps between its marks, so its centre is a mean and needn't be a level. Weight in a distant band can pull a mark far out, and the centre too.", "Densities of states are of both spins, and are converged to about 5%, except beside narrow peaks and in dips. Those at the Fermi level are averaged over about 0.1 eV, so beside a steep edge they take in its tail.", "The rest of the states lies in shells that aren't named, such as most elements' outer s, or in no orbital, as between the atoms. Most metals' empty p shells aren't projected on, so their neighbours' counts and shares take in part of that weight.", "These states are calculated without spin–orbit coupling, which would split Ir 5d."], "structure": {"cell": {"a": 8.992, "b": 5.796, "c": 4.617}, "sites": [["Ti", "4g", 0, 0.2452, 0], ["Ti", "4k", 0.25, 0.2468, 0.4264], ["Ir", "2c", 0, 0, 0.5], ["Ir", "2e", 0.25, 0, 0.9058], ["Ir", "2f", 0.25, 0.5, 0.9237], ["Pd", "2d", 0, 0.5, 0.5]], "relaxed_in": "r²SCAN", "starting_structure": "a calculated one from the Alexandria database"}, "values": {"filled_shells": {"Ti 3d": {"electrons_per_atom": 2.8, "centre_eV": -2.59, "lower_mark_eV": -5.2, "upper_mark_eV": -0.3}, "Ir 5d": {"electrons_per_atom": 8.0, "centre_eV": -3.53, "lower_mark_eV": -5.2, "upper_mark_eV": -1.7}, "Pd 4d": {"electrons_per_atom": 9.2, "centre_eV": -4.14, "lower_mark_eV": -5.4, "upper_mark_eV": -2.3}}, "states_at_the_fermi_level_per_eV_per_atom": 0.83, "mean_states_per_eV_per_atom_in_ranges_from_the_fermi_level": {"−1.5 to 0 eV": 0.58, "−0.3 to 0 eV": 0.75, "0 to 0.3 eV": 0.99, "0 to 1.5 eV": 1.17}, "shares_at_the_fermi_level_percent": {"Ti 3d": 68, "Ir 5d": 15, "Pd 4d": 5, "the rest": 12}, "states_at_the_fermi_level_per_eV_per_atom_of_its_element": {"Ti 3d": 1.14, "Ir 5d": 0.33, "Pd 4d": 0.32}}, "ground_state": {"method": "r²SCAN", "program": "our DFT code", "energy_above_hull_meV_per_atom": 37, "magnetic_order": "none"}, "notes_on_the_results": {"notes": ["Within 1.5 eV of the Fermi level the density of states, per eV and atom and averaged over about 0.1 eV, is highest (1.67) at the upper end of that range. Within 1.5 eV of the Fermi level it is lowest (0.27) at −1.10 eV."]}, "run_times": {"this_property": ["Our DFT code, r²SCAN single point with density of states (16 atoms, 192 k-points, 1,344-point k-mesh for the density of states): 56 s on 16 vCPUs (AMD EPYC)."]}}